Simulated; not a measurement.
{"material": "amorphous As₃₉Se₆₁", "family": "selector and phase-change alloys", "design": {"base": "As", "second": "Se", "second_percent": 61, "third": null, "third_percent": 0, "fourth": null, "fourth_percent": 0}, "nominal_atomic_percent": {"As": 39.0, "Se": 61.0}, "method": "One cell of this glass, which learned potentials quenched from the melt and DFT then relaxed. One cell's values scatter about the glass's. The melts were cooled under a load, which was chosen to bring six trial glasses near their measured densities. So fast a quench leaves more disorder than a real glass has, and the composition may really crystallise or unmix. VASP then calculated the cells in r²SCAN+rVV10 at one k-point, without spin. A cell counts as relaxed if no force is over 0.15 eV/Å. A learned potential proposes how the ions follow a strain or a field, and directions in which it slides are pinned. That can leave one cell's modulus a fifth too high. The moduli are Voigt's averages, an upper bound. Neighbours are counted within 0.4 Å of the sum of their covalent radii but not across four-membered rings, and their means are over the atoms. The mean bond length averages each kind of bond's median. The formation energy is from the elements' crystals and molecules, whose runs had their own cutoff and k-meshes, with no correction. The electrons' responses are plain r²SCAN's. The spectrum is of independent electrons on a finer mesh, with the empty bands raised by HSE06's shift. Tauc's line is fitted where α is 100,000 to 400,000 per cm. The index is at 1550 nm, from that spectrum alone. The index leaves out the defects' absorption, below the Tauc gap or under 0.25 eV in r²SCAN. A nearly gapless cell's index can be a fifth from the others'.", "check_against_measurements": {"summary": "Against measurements on chalcogenide films and glasses, this method's mean error, and its root-mean-square error in a change, were: density 3% low and 4% (32 cases, and 1 with no value); Young's modulus 14% low and 20% (32 cases); index 7% high and 11% (18 cases); dielectric constant κ 4% high and 24% (8 cases, and 2 with no value); Tauc gap 22% low and 29% (27 cases). Over amorphous materials of all sorts, they were 1% high and 2% for 50 bond lengths, and 1% high and 13% for 53 coordination numbers. Between like materials the Tauc gap did no better than predicting no change. There were too few cases to judge dielectric constant κ. No formation energy or thermal conductivity was compared.", "properties": {"density": {"bar": "met", "least_change_taken_as_resolved": "10%"}, "Young's modulus": {"bar": "missed, with an error in a change of 20%, against a bar of 13% and 44% for predicting no change", "least_change_taken_as_resolved": "22%"}, "refractive index": {"bar": "missed, with an error in a change of 11%, against a bar of 3.5% and 22% for predicting no change", "least_change_taken_as_resolved": "13%"}, "mean bond length": {"bar": "missed, with an error in a change of 2.7% among films, against a bar of 2% and 22% for predicting no change", "least_change_taken_as_resolved": "4%"}, "mean coordination number": {"bar": "missed, with an error in a change of 13% (15% among films), against a bar of 10% and 69% for predicting no change", "least_change_taken_as_resolved": "17%"}}, "failed": {"Tauc gap, between like materials": "an error in a change of 29%, against a bar of 9% and 24% for predicting no change"}}, "atoms_in_the_cell": {"As": 38, "Se": 60}, "density_g_per_cm3": 4.421, "youngs_modulus_gpa": 12.866, "mean_coordination": 2.408, "mean_bond_length_angstrom": 2.427, "formation_energy_ev_per_atom": -0.028, "bulk_modulus_gpa": 12.71, "shear_modulus_gpa": 4.832, "failures": [], "structure_from_the_learned_potential": {"cubic_cell_side_angstrom": 14.164, "positions_angstrom": {"As": [[3.585, 6.656, 14.116], [6.863, 12.722, 7.121], [10.064, 1.204, 5.21], [0.005, 5.826, 8.137], [13.538, 11.603, 1.036], [10.906, 8.667, 10.1], [10.183, 5.477, 14.069], [6.937, 3.135, 13.63], [8.147, 11.624, 1.752], [5.425, 5.016, 2.294], [13.652, 11.103, 9.545], [0.685, 2.226, 8.578], [0.735, 0.282, 13.759], [0.063, 10.202, 4.032], [3.519, 6.69, 10.532], [7.532, 8.372, 3.611], [13.894, 4.677, 5.918], [2.449, 9.992, 11.543], [0.46, 6.425, 0.296], [10.965, 3.611, 3.178], [5.933, 3.88, 5.519], [5.995, 11.444, 3.112], [7.973, 2.006, 2.603], [10.052, 2.833, 12.029], [5.349, 11.364, 10.323], [1.822, 13.67, 10.327], [6.024, 4.051, 8.823], [11.394, 5.215, 10.075], [5.996, 10.339, 6.99], [10.322, 12.111, 6.001], [9.51, 8.728, 13.313], [0.312, 7.768, 3.924], [12.585, 8.591, 7.366], [1.571, 13.265, 3.309], [14.054, 3.372, 1.295], [11.861, 13.19, 12.489], [5.012, 10.875, 13.845], [3.571, 13.054, 6.215]], "Se": [[12.323, 3.72, 11.741], [12.748, 9.655, 2.181], [4.581, 12.634, 12.234], [4.788, 3.949, 0.224], [2.154, 6.987, 5.269], [6.043, 1.965, 11.72], [9.268, 9.653, 2.508], [4.249, 4.195, 7.235], [8.639, 2.073, 7.006], [13.718, 13.507, 9.389], [0.451, 11.133, 12.019], [2.774, 1.025, 8.666], [11.794, 3.318, 8.61], [11.356, 11.076, 10.27], [7.752, 4.44, 2.421], [1.418, 4.386, 9.418], [1.215, 13.049, 5.659], [1.461, 7.989, 10.642], [6.569, 1.564, 5.932], [8.823, 13.448, 4.496], [12.608, 1.054, 13.704], [10.115, 2.065, 1.529], [8.228, 6.908, 0.095], [1.993, 10.897, 2.759], [0.874, 2.614, 6.232], [5.535, 9.13, 2.566], [4.411, 0.05, 4.386], [4.667, 12.498, 1.415], [4.821, 7.725, 8.754], [4.407, 3.378, 3.745], [11.545, 4.155, 6.443], [8.708, 8.76, 11.001], [3.2, 10.781, 9.341], [12.886, 10.883, 6.951], [1.993, 5.277, 12.936], [7.825, 9.989, 5.398], [7.429, 10.923, 13.704], [11.272, 11.795, 0.164], [11.492, 5.66, 1.944], [9.553, 13.766, 12.168], [9.141, 4.725, 10.819], [1.675, 1.378, 11.84], [4.867, 7.588, 12.303], [12.412, 7.543, 5.162], [10.19, 8.364, 7.826], [1.573, 7.569, 7.466], [1.71, 1.829, 1.169], [4.04, 10.631, 5.673], [6.85, 1.082, 0.692], [1.847, 8.367, 0.487], [13.14, 2.599, 3.374], [6.697, 6.366, 9.065], [11.466, 7.21, 13.023], [9.93, 1.087, 10.383], [1.227, 5.151, 2.223], [5.886, 13.412, 9.217], [11.684, 14.086, 6.417], [4.68, 3.647, 10.795], [13.31, 13.21, 2.813], [8.987, 12.142, 8.063]]}}, "structure_relaxed_by_dft": {"cubic_cell_side_angstrom": 14.177, "positions_angstrom": {"As": [[4.305, 7.097, 13.619], [6.658, 12.858, 7.338], [10.306, 1.072, 5.263], [0.035, 5.816, 8.135], [13.448, 11.563, 0.85], [10.972, 9.13, 10.32], [10.011, 5.535, 14.074], [6.708, 3.205, 13.668], [8.178, 11.505, 2.048], [5.211, 4.867, 2.547], [13.728, 11.172, 9.314], [0.995, 2.269, 8.486], [0.716, 0.262, 13.807], [13.767, 9.835, 3.76], [3.089, 6.919, 10.366], [7.466, 8.205, 3.904], [13.964, 4.557, 5.951], [2.345, 10.164, 11.644], [0.918, 6.613, 13.952], [10.916, 3.719, 3.219], [6.006, 3.374, 5.597], [5.99, 11.262, 3.364], [7.828, 2.02, 2.569], [9.732, 3.005, 12.054], [5.393, 11.505, 10.484], [1.987, 13.698, 10.392], [6.588, 4.316, 8.669], [11.463, 5.228, 10.162], [5.547, 9.834, 7.273], [10.281, 12.034, 6.349], [9.533, 8.826, 13.536], [13.941, 7.358, 3.931], [12.612, 8.535, 7.58], [1.323, 12.911, 3.319], [14.055, 3.515, 1.115], [11.848, 13.402, 12.35], [5.059, 10.858, 14.079], [3.365, 12.753, 6.442]], "Se": [[12.115, 3.657, 11.914], [12.894, 9.306, 1.544], [4.584, 12.635, 12.474], [4.576, 3.895, 0.442], [1.897, 6.896, 5.008], [5.538, 2.398, 11.697], [9.243, 9.538, 2.878], [4.552, 3.944, 7.383], [8.755, 1.942, 6.901], [14.146, 13.521, 9.006], [0.501, 11.54, 11.993], [3.065, 1.141, 8.829], [11.961, 3.214, 8.902], [11.391, 11.51, 9.92], [7.585, 4.434, 2.384], [1.543, 4.482, 9.41], [1.08, 13.079, 5.719], [1.121, 8.299, 10.63], [6.698, 0.925, 5.891], [9.123, 13.22, 4.575], [12.582, 0.966, 13.944], [10.019, 2.171, 1.581], [8.086, 7.033, 0.109], [1.786, 10.514, 3.067], [1.332, 2.748, 6.173], [5.553, 8.967, 2.718], [4.414, 14.001, 4.736], [4.646, 12.376, 1.729], [4.883, 7.481, 7.6], [4.442, 2.954, 3.847], [11.761, 3.685, 6.597], [8.78, 9.227, 11.228], [3.291, 10.874, 9.442], [13.228, 10.713, 6.825], [2.722, 5.542, 12.482], [7.548, 9.676, 5.858], [7.485, 10.962, 13.954], [11.28, 11.709, 13.991], [11.364, 5.725, 1.921], [9.498, 13.913, 12.274], [9.115, 4.967, 10.744], [1.516, 1.409, 11.851], [4.899, 8.137, 11.522], [12.147, 7.318, 5.531], [10.226, 8.536, 8.119], [1.515, 7.571, 7.216], [1.605, 1.864, 1.221], [3.755, 10.336, 5.749], [6.759, 1.079, 0.614], [2.405, 8.407, 0.33], [13.166, 2.809, 3.226], [7.051, 6.629, 8.169], [11.37, 7.216, 13.034], [9.546, 1.227, 10.451], [1.439, 5.314, 1.731], [5.866, 13.651, 9.479], [11.804, 13.901, 6.603], [5.474, 4.586, 10.825], [13.094, 12.866, 2.912], [8.795, 12.704, 8.245]]}}, "run_times": ["melt and quench on a learned NEP in LAMMPS, and an anneal on PET-MAD-S 1.6, 6 runs (98 to 102 atoms): 662 to 705 s each on 4 vCPUs (Intel Xeon).", "r²SCAN+rVV10 relaxation in VASP, 6 runs (98 to 102 atoms): 417 to 1,875 s each on 16 vCPUs (AMD EPYC, Intel Xeon).", "r²SCAN response to a field in VASP, with no result: 59 s on 16 vCPUs (Intel Xeon).", "r²SCAN+rVV10 elastic constants in VASP, 6 runs (98 to 102 atoms): 742 to 1,023 s each on 16 vCPUs (AMD EPYC, Intel Xeon).", "HSE06 levels in VASP, 4 runs (98 to 102 atoms): 160 to 285 s each on 16 vCPUs (AMD EPYC, Intel Xeon).", "r²SCAN optical spectrum in VASP, 4 runs (98 to 102 atoms): 398 to 866 s each on 16 vCPUs (AMD EPYC, Intel Xeon).", "r²SCAN response to a field in VASP, 3 runs (98 to 102 atoms): 1,648 to 1,952 s each on 16 vCPUs (AMD EPYC, Intel Xeon).", "r²SCAN+rVV10 force constants in VASP, 3 runs (98 to 102 atoms): 415 to 756 s each on 16 vCPUs (AMD EPYC, Intel Xeon)."]}